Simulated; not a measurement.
{"material": "amorphous Sc₀.₇Tb₀.₃O₁.₅ on SiGe", "family": "amorphous insulators on silicon, germanium and other cubic channels", "design": {"channel": "SiGe", "host": "Sc", "guest": "Tb", "share": 0.3, "nitrogen": 0}, "what": "one cell of amorphous Sc₀.₇Tb₀.₃O₁.₅", "formula": "Sc28Tb12O60", "method": "Quenched from the melt with the learned potential PET-MAD, which also gave the vibrations, and relaxed with its cell in r²SCAN (our DFT code). The gap with vibrations is from one snapshot, so its difference from the gap at rest is noisy. A gap is at Γ. It passes over one filled level for every 20 anions, and up to as many empty ones that are spread over fewer than ten atoms. Our DFT code is version 0.2.0, and VASP is version 6.6.1, in our patched build r10. PET-MAD gives forces in two ways, as the gradient of its energy and by a quicker direct prediction, which needn't agree with it. This cell was quenched with the gradient, and the glasses in the method's own check against measurements with the direct forces. The optical permittivity is from r²SCAN in VASP.", "check_against_measurements": {"summary": "This method failed its check, against internal photoemission from one group on 12 channels and photoemission from seven groups on silicon. Between channels, a change in the insulator's conduction edge over the channel's valence edge was 0.68 eV off (root mean square), where 0.5 was allowed and predicting no change gives 0.70. A change of insulator was 0.69 eV off for electrons, against 0.64, and 0.87 for holes, against 0.92. Without silica, both were about twice as far off as predicting no change. Against internal photoemission, the conduction edges of insulators other than silica lay 0.5 eV too low on silicon, on average, and 0.5 eV too high on germanium. Barriers for holes were 0.7 eV too high on average, and Al₂O₃'s and HfO₂'s on silicon 0.9 to 2.3 eV too high. Nine of the alloy channels weren't compared, SiGe among them. The channel's gap, which the barrier for electrons subtracts, is unchecked, as are the density, the permittivity and the bonds.", "properties": {}}, "known_limit": "Where our DFT code holds a lanthanide's 4f shell in the core, it uses pslibrary's PAW files with an added f projector. That projector was set by agreement with VASP, so a repeat in VASP isn't wholly independent.", "caveats": ["The learned potential treated Tb as Y. DFT has Tb with its 4f shell in the core, so the edges leave out any 4f levels.", "By our own rule, a cell is partly crystallised if its cations' strongest Bragg peak is over half a perfect crystal's. Glassy ones have 0.15 to 0.4 of it, and some lie between.", "The hybrid's gaps of these glasses can miss those of real films by about 2 eV either way. Silica's is 9.9 eV against a measured 8.9 (Afanas'ev and Stesmans, 2000)."], "quench_ps": 13.8, "partly_crystallised": false, "density_g_cm3": 5.076, "optical_permittivity_zz": 4.021, "gap_ev": {"r2scan": 4.302, "hse06": 5.391, "dielectric_dependent_pbe0": 6.127, "dielectric_dependent_pbe0_with_vibrations": 5.722}, "cations": {"Sc": {"anions_around": 5.571, "median_bond_angstrom": 2.092}, "Tb": {"anions_around": 6.5, "median_bond_angstrom": 2.293}}, "largest_force_left_ev_angstrom": 0.055, "structure_from_learned_potential": {"lattice_angstrom": [[11.046, 0.0, 0.0], [0.0, 11.046, 0.0], [0.0, 0.0, 11.046]], "sites_fractional": [["Sc", 0.0126, 0.423, 0.4942], ["O", 0.0213, 0.246, 0.4351], ["O", 0.1293, 0.9291, 0.8684], ["Tb", 0.7884, 0.6015, 0.6889], ["Sc", 0.5062, 0.0659, 0.8593], ["Sc", 0.6698, 0.3996, 0.4403], ["Tb", 0.4204, 0.1873, 0.3749], ["Sc", 0.2647, 0.5757, 0.0248], ["O", 0.3516, 0.837, 0.4816], ["O", 0.1941, 0.4488, 0.8997], ["O", 0.0115, 0.8069, 0.2395], ["Sc", 0.9311, 0.396, 0.2415], ["O", 0.0705, 0.4947, 0.325], ["Tb", 0.9779, 0.8482, 0.443], ["O", 0.6455, 0.0305, 0.9688], ["Sc", 0.8757, 0.299, 0.7746], ["Sc", 0.0088, 0.8491, 0.7379], ["O", 0.2291, 0.2125, 0.6537], ["Sc", 0.1925, 0.1033, 0.7998], ["Tb", 0.7537, 0.8667, 0.9344], ["O", 0.717, 0.0293, 0.2322], ["O", 0.7445, 0.0254, 0.4954], ["Tb", 0.0862, 0.8886, 0.0635], ["O", 0.7671, 0.7937, 0.3275], ["Tb", 0.6864, 0.6574, 0.1848], ["Sc", 0.3628, 0.3506, 0.8826], ["O", 0.8456, 0.4177, 0.4015], ["O", 0.3995, 0.7534, 0.7066], ["Sc", 0.0569, 0.1442, 0.2604], ["Sc", 0.6213, 0.1438, 0.5726], ["Sc", 0.2634, 0.6949, 0.565], ["O", 0.9372, 0.6788, 0.8327], ["Tb", 0.4356, 0.838, 0.1105], ["O", 0.9511, 0.4393, 0.9156], ["Sc", 0.8003, 0.1376, 0.3542], ["Sc", 0.3215, 0.1153, 0.1009], ["O", 0.6972, 0.4738, 0.8237], ["Sc", 0.8536, 0.8973, 0.2079], ["O", 0.5045, 0.2441, 0.8303], ["O", 0.7331, 0.2669, 0.6568], ["Sc", 0.9357, 0.6151, 0.0048], ["O", 0.8961, 0.9855, 0.0532], ["O", 0.8924, 0.7591, 0.5977], ["O", 0.8844, 0.2205, 0.2097], ["O", 0.5911, 0.0094, 0.7066], ["Tb", 0.7377, 0.8868, 0.6403], ["Sc", 0.5862, 0.3723, 0.7147], ["O", 0.6406, 0.2242, 0.3883], ["O", 0.3445, 0.9931, 0.7521], ["O", 0.4289, 0.4656, 0.7559], ["O", 0.6427, 0.5299, 0.5661], ["O", 0.0974, 0.314, 0.1555], ["Sc", 0.1376, 0.6722, 0.2584], ["O", 0.8352, 0.7491, 0.0752], ["O", 0.3796, 0.5752, 0.4957], ["Sc", 0.2756, 0.912, 0.3424], ["Sc", 0.2263, 0.3947, 0.2615], ["O", 0.591, 0.8035, 0.5286], ["O", 0.147, 0.7474, 0.4251], ["O", 0.1567, 0.0569, 0.1365], ["O", 0.6176, 0.5277, 0.049], ["O", 0.948, 0.0173, 0.3332], ["O", 0.2089, 0.0782, 0.3797], ["O", 0.8457, 0.5045, 0.1298], ["O", 0.4876, 0.0434, 0.4886], ["O", 0.5247, 0.7514, 0.2791], ["Sc", 0.2878, 0.828, 0.8234], ["O", 0.3563, 0.7161, 0.9578], ["Sc", 0.0817, 0.3114, 0.9631], ["Sc", 0.5315, 0.6467, 0.446], ["O", 0.062, 0.969, 0.5943], ["Sc", 0.7575, 0.1347, 0.0672], ["O", 0.8096, 0.2456, 0.9313], ["Sc", 0.1268, 0.1296, 0.5307], ["O", 0.249, 0.8138, 0.1899], ["O", 0.0366, 0.2152, 0.8154], ["O", 0.2526, 0.2067, 0.9418], ["Sc", 0.5219, 0.4055, 0.1515], ["O", 0.8609, 0.9333, 0.7838], ["O", 0.4063, 0.4568, 0.0136], ["Tb", 0.6, 0.9204, 0.3615], ["O", 0.1561, 0.508, 0.5883], ["O", 0.1609, 0.7276, 0.7241], ["O", 0.929, 0.4498, 0.6608], ["O", 0.388, 0.991, 0.99], ["Tb", 0.3268, 0.4003, 0.5828], ["O", 0.2768, 0.5542, 0.2022], ["O", 0.1005, 0.6633, 0.052], ["Sc", 0.7475, 0.4061, 0.9961], ["O", 0.3793, 0.2733, 0.1925], ["O", 0.2784, 0.321, 0.4125], ["Sc", 0.4504, 0.9069, 0.6169], ["O", 0.6484, 0.2918, 0.1035], ["O", 0.5888, 0.5013, 0.3109], ["O", 0.6771, 0.7391, 0.7843], ["Tb", 0.538, 0.6287, 0.8833], ["O", 0.5957, 0.7647, 0.0267], ["O", 0.4148, 0.0052, 0.2466], ["Tb", 0.0763, 0.5455, 0.7655], ["O", 0.505, 0.3027, 0.5567]]}, "structure_after_r2scan": {"lattice_angstrom": [[11.285, -0.08, -0.179], [-0.08, 10.804, 0.046], [-0.179, 0.046, 11.073]], "sites_fractional": [["Sc", 0.0094, 0.425, 0.4925], ["O", 0.0343, 0.2494, 0.4297], ["O", 0.1354, 0.9242, 0.877], ["Tb", 0.7888, 0.6058, 0.6854], ["Sc", 0.5057, 0.0678, 0.8584], ["Sc", 0.6737, 0.4068, 0.4366], ["Tb", 0.4432, 0.1914, 0.3668], ["Sc", 0.262, 0.5721, 0.0284], ["O", 0.3752, 0.8182, 0.4786], ["O", 0.1932, 0.4525, 0.8953], ["O", 0.0135, 0.8092, 0.2523], ["Sc", 0.931, 0.3965, 0.2368], ["O", 0.0694, 0.4942, 0.327], ["Tb", 0.0233, 0.8778, 0.4568], ["O", 0.6453, 0.0308, 0.9684], ["Sc", 0.8744, 0.3019, 0.7823], ["Sc", 0.0109, 0.8526, 0.7468], ["O", 0.236, 0.2312, 0.6717], ["Sc", 0.1744, 0.0998, 0.7894], ["Tb", 0.7542, 0.8695, 0.9351], ["O", 0.7138, 0.0297, 0.234], ["O", 0.7388, 0.0344, 0.4963], ["Tb", 0.0783, 0.8857, 0.0675], ["O", 0.7495, 0.7868, 0.3192], ["Tb", 0.6799, 0.6563, 0.1772], ["Sc", 0.3541, 0.3485, 0.8714], ["O", 0.846, 0.4128, 0.3958], ["O", 0.4063, 0.7448, 0.7142], ["Sc", 0.0456, 0.1338, 0.2592], ["Sc", 0.6213, 0.1458, 0.5774], ["Sc", 0.2723, 0.6856, 0.5646], ["O", 0.9446, 0.6846, 0.8309], ["Tb", 0.4332, 0.8405, 0.1052], ["O", 0.9577, 0.4396, 0.9084], ["Sc", 0.7949, 0.1419, 0.3546], ["Sc", 0.3135, 0.1197, 0.0973], ["O", 0.7, 0.4802, 0.8204], ["Sc", 0.8525, 0.8899, 0.22], ["O", 0.5028, 0.249, 0.8303], ["O", 0.7299, 0.2709, 0.6632], ["Sc", 0.9335, 0.6097, 0.0002], ["O", 0.8956, 0.9889, 0.0674], ["O", 0.9098, 0.7802, 0.5949], ["O", 0.8813, 0.2197, 0.2112], ["O", 0.5965, 0.0089, 0.7087], ["Tb", 0.7489, 0.8931, 0.6383], ["Sc", 0.5858, 0.3765, 0.7138], ["O", 0.6401, 0.2292, 0.3876], ["O", 0.3513, 0.9897, 0.7473], ["O", 0.4303, 0.4688, 0.7502], ["O", 0.6429, 0.5323, 0.5636], ["O", 0.0924, 0.3127, 0.1574], ["Sc", 0.1364, 0.6681, 0.2594], ["O", 0.8371, 0.7459, 0.075], ["O", 0.3782, 0.5646, 0.4846], ["Sc", 0.2874, 0.8993, 0.3424], ["Sc", 0.2203, 0.3836, 0.2703], ["O", 0.6013, 0.7998, 0.5305], ["O", 0.1668, 0.749, 0.4241], ["O", 0.1537, 0.0578, 0.1407], ["O", 0.6039, 0.5245, 0.0398], ["O", 0.9321, 0.0172, 0.3427], ["O", 0.1698, 0.0268, 0.3903], ["O", 0.8378, 0.4979, 0.1205], ["O", 0.4855, 0.0414, 0.4904], ["O", 0.516, 0.7511, 0.274], ["Sc", 0.2883, 0.83, 0.8196], ["O", 0.3516, 0.716, 0.9574], ["Sc", 0.086, 0.3111, 0.9632], ["Sc", 0.5243, 0.6496, 0.4396], ["O", 0.0877, 0.006, 0.6293], ["Sc", 0.7548, 0.1336, 0.0719], ["O", 0.8048, 0.2483, 0.9359], ["Sc", 0.1571, 0.1508, 0.523], ["O", 0.2487, 0.8093, 0.1864], ["O", 0.0301, 0.2136, 0.8194], ["O", 0.2448, 0.2073, 0.9405], ["Sc", 0.5128, 0.4047, 0.1454], ["O", 0.8686, 0.9391, 0.7905], ["O", 0.3952, 0.4507, 0.0092], ["Tb", 0.5996, 0.919, 0.3607], ["O", 0.1597, 0.5053, 0.5838], ["O", 0.1645, 0.7343, 0.7126], ["O", 0.9284, 0.4544, 0.6553], ["O", 0.3916, 0.0017, 0.9904], ["Tb", 0.331, 0.3938, 0.5812], ["O", 0.271, 0.5431, 0.2058], ["O", 0.0939, 0.6549, 0.0613], ["Sc", 0.73, 0.4036, 0.9954], ["O", 0.3691, 0.2787, 0.1941], ["O", 0.2753, 0.2801, 0.4206], ["Sc", 0.4616, 0.9006, 0.6204], ["O", 0.6372, 0.2866, 0.1039], ["O", 0.5851, 0.5008, 0.3052], ["O", 0.6821, 0.7438, 0.7818], ["Tb", 0.5305, 0.637, 0.8696], ["O", 0.5927, 0.7687, 0.0219], ["O", 0.4099, 0.0113, 0.2489], ["Tb", 0.0779, 0.5478, 0.7599], ["O", 0.5085, 0.3038, 0.5535]]}, "run_times": ["r²SCAN and HSE06 on the channel's crystal in our DFT code (8 atoms): 40 s on 16 vCPUs (AMD EPYC).", "melt and quench of the insulator on the channel with PET-MAD, 10 runs (229 atoms): 654 to 1,283 s each on 16 vCPUs (AMD EPYC, Intel Xeon).", "r²SCAN relaxation of the stack in our DFT code, 10 runs (229 atoms): 220 to 817 s each on 16 vCPUs (AMD EPYC, Intel Xeon).", "melt, quench and vibrations of the glass with PET-MAD, on its energy's gradient, 6 runs (100 atoms): 3,199 to 3,468 s each on 4 vCPUs (AMD EPYC).", "r²SCAN relaxation of the glass in our DFT code, 6 runs (100 atoms): 87 to 298 s each on 16 vCPUs (AMD EPYC).", "levels of the glass in our DFT code, once with HSE06 and twice with dielectric-dependent PBE0, 6 runs (100 atoms): 228 to 410 s each on 16 vCPUs (AMD EPYC, Intel Xeon)."]}